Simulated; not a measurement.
{"formula": "KYCu2Sb2", "space_group": "P-3m1", "property": "relaxed structure and formation energy", "method": {"name": "r²SCAN+rVV10", "program": "our DFT code"}, "notes": ["A learned potential took the relaxation's first steps, and DFT finished it. No distortion of lower symmetry was looked for, except any that an order of spins or orbitals brings, so the crystal may be unstable against one.", "The values with spin–orbit coupling rest on a further run, with no atom moved. All the others leave it out.", "The hull is built from a list of measured and predicted phases of these elements, in the same method. Most of those were relaxed by a learned potential and then loosely by DFT, which in a few left the potential's cell as it was.", "In our tests the cohesive energies of 22 transition metals missed by 0.4 eV per atom on average, and a compound carries its elements' errors in proportion.", "The states at the Fermi level are averaged over about 0.1 eV.", "Our list of phases has no other structure of this formula, so none was compared."], "structure": {"cell": {"a": 4.397, "c": 9.001}, "sites": [["K", "1a", 0, 0, 0], ["Y", "1b", 0, 0, 0.5], ["Cu", "2d", "1/3", "2/3", 0.308], ["Sb", "2d", "1/3", "2/3", 0.7185]], "relaxed_in": "r²SCAN+rVV10", "before_relaxation": {"source": "a calculated one from the Alexandria database", "space_group": "P-3m1", "cell": {"a": 4.457, "c": 9.132}, "sites": [["K", "1a", 0, 0, 0], ["Y", "1b", 0, 0, 0.5], ["Cu", "2d", "1/3", "2/3", 0.3135], ["Sb", "2d", "1/3", "2/3", 0.7151]]}}, "values": {"formation_energy_eV_per_atom": -0.654, "energy_above_hull_meV_per_atom": 3, "cohesive_energy_eV_per_atom": 3.84, "band_gap_eV": 0.0, "states_at_fermi_level_per_eV_per_atom": 0.19, "unenhanced_sommerfeld_coefficient_mJ_per_K2_per_mol_of_atoms": 0.44, "density_g_per_cm3": 5.49, "volume_Å3_per_atom": 25.12, "magnetic_order": "none", "formation_energy_with_spin_orbit_eV_per_atom": -0.653, "band_gap_with_spin_orbit_eV": 0.0, "states_at_fermi_level_with_spin_orbit_per_eV_per_atom": 0.19, "dimensions_of_bonding": 3, "is_polar": false, "nearest_neighbours_Å": {"Cu–Sb": 2.55, "Y–Cu": 3.07, "K–Sb": 3.59}, "neighbours": {"K": "6 Sb at 3.59 Å, 6 Cu at 3.76 Å and 6 K at 4.40 Å", "Y": "6 Cu at 3.07 Å and 6 Sb at 3.21 Å", "Cu": "3 Sb at 2.55 Å, 3 Y at 3.07 Å and 3 K at 3.76 Å [1 more Sb at 3.69 Å]", "Sb": "3 Cu at 2.55 Å, 3 Y at 3.21 Å and 3 K at 3.59 Å"}, "lowest_mixture_of_other_formulas": [{"formula": "KSb", "space_group": "P2_1/c", "share_of_atoms": 0.333, "formation_energy_eV_per_atom": -0.567, "structure_is_from": "the Materials Project"}, {"formula": "YSb", "space_group": "Fm-3m", "share_of_atoms": 0.333, "formation_energy_eV_per_atom": -1.405, "structure_is_from": "the Materials Project"}, {"formula": "Cu", "share_of_atoms": 0.333}], "energy_above_that_mixture_meV_per_atom": 3}, "repeats": [{"of": "relaxation and ground state", "report": ["VASP relaxed KYCu₂Sb₂ again in r²SCAN+rVV10, from our DFT code's structure but with its own starting spins, with VASP's own PAW files and energies of the elements. Our DFT code's values are in brackets.", "It has space group P-3m1, with a = 4.404 Å (4.397 Å), c = 8.977 Å (9.001 Å), and no atom shifted by more than 0.005 Å within the cell.", "Formation energy: −0.655 eV per atom (−0.654).", "Volume: 25.14 Å³ per atom (25.12).", "Gap: 0.00 eV (0.00)."], "run_times": {"this_calculation": ["The learned potential PET-OMat, finite-difference Hessian to precondition DFT's relaxation (6 atoms): 9 s on 4 vCPUs (Intel Xeon)."]}}], "notes_on_the_results": {"notes": ["The formation energy is relative to bcc K, hcp Y (ferromagnetic in r²SCAN+rVV10, unlike the real metal; the moments lower that metal by about 40 meV per Y atom), fcc Cu and rhombohedral Sb.", "The relaxed crystal is itself among the listed phases, one from Alexandria.", "No lower state came from starting with parallel spins.", "Its electrons could fill whole bands, but these overlap the next by at least 0.74 eV."], "on_the_method": {"known_error": "On compounds with a large volume per atom in our tests, it missed measured formation enthalpies by 0.06 eV per atom and volumes by 1.7% on average. Its competing phases and elements may have used any of our builds. Put on one zero, their energies agreed within 0.13 meV per atom in nine of ten, but about one magnetic run in fifty ended in another state."}}, "run_times": {"relaxation_and_ground_state": ["The learned potential PET-MAD, first guess at the structure, which DFT may not use (6 atoms): 12 s on 4 vCPUs (Intel Xeon).", "Our DFT code, r²SCAN+rVV10 single point, 5 runs (6 atoms): from 10 s (243 k-points, light settings) to 21 s (726 k-points) on 4 vCPUs (Intel Xeon), summing to 72 s.", "Our DFT code, r²SCAN+rVV10 relaxation, 2 runs (6 atoms): 7 s (726 k-points, 4 steps) and 13 s (300 k-points, 6 steps) on 16 vCPUs (Intel Xeon).", "Our DFT code, r²SCAN+rVV10 single point with band energies (6 atoms, 375 k-points, bands at 208 k-points): 8 s on 16 vCPUs (Intel Xeon).", "Our DFT code, r²SCAN+rVV10 single point with density of states (6 atoms, 196 k-points, 1,568-point k-mesh for the density of states): 12 s on 16 vCPUs (Intel Xeon).", "Our DFT code, r²SCAN+rVV10+SOC single point with density of states (6 atoms, 196 k-points, 1,568-point k-mesh for the density of states): 15 s on 16 vCPUs (Intel Xeon).", "Together these used 20 vCPU-minutes."]}}